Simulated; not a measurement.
{"formula": "Ag4CuF5", "space_group": "I4/m", "property": "altermagnetism and spin splitting", "method": {"name": "r²SCAN", "program": "dft", "known_error": "Its classing of a given order agreed with a second analysis for all 137 antiferromagnets in our tests, so it is as sure as the calculated order and structure."}, "notes": ["These values belong to the calculated collinear order, which may well not be the real one, and another order would have others.", "The remaining notes are on the crystal's structure and ground state.", "Without a U, r²SCAN can turn an insulating oxide or halide with moments into a metal.", "r²SCAN can give a metal moments that are too large, or that the real one lacks, and can choose the wrong order."], "caution": "The crystal's structure or ground state is in some doubt; see the notes after the results.", "structure": {"cell": {"a": 8.691, "c": 3.724}, "sites": [["Ag", "8h", 0.1421, 0.405, 0], ["Cu", "2a", 0, 0, 0], ["F", "2b", 0, 0, 0.5], ["F", "8h", 0.1338, 0.8049, 0]], "relaxed_in": "r²SCAN", "starting_structure": "a calculated one from the Open Quantum Materials Database"}, "values": {"is_altermagnet": false, "largest_spin_moment_within_a_sphere_μB": 0.78}, "ground_state": {"method": "r²SCAN", "program": "dft", "energy_above_hull_meV_per_atom": 12, "magnetic_order": "antiferromagnetic"}, "notes_on_the_results": {"notes": ["In the calculated order, spins are opposed in all of the Cu–Cu pairs at 3.72 Å. The real crystal's pattern can be another.", "It isn't an altermagnet, since a translation takes one spin's atoms to the other's, which makes the two spins' bands the same at every k-point. None of the orders that were searched is one.", "The remaining notes are on the crystal's structure and ground state.", "In its magnetic order, a distortion strains the crystal by up to 2.8% and shifts atoms by up to 0.04 Å, which is averaged out in the structure that is given."]}}